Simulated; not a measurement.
{"material": "amorphous Si₉₃Sr₇ oxide", "nominal_atomic_percent": {"O": 65.87, "Si": 31.74, "Sr": 2.39}, "how_its_cells_were_made": "The learned potential PET-MAD-S 1.6 cooled 6 melts of about 100 atoms (starting temperature 4100 to 4500 K) at 90 to 99 K/ps, with its pressure corrected to DFT's, to 45% of their starting temperature, and then to 300 K in a few ps. VASP, in r²SCAN+rVV10 without spin, then relaxed each glass's atoms and volume at 0 K. Springs kept the hot anions from pairing. So fast a quench leaves more disorder than a real glass has, and the composition may really crystallise or unmix.", "cell": "Number 2 of 6. One cell's values scatter about the glass's.", "atoms_in_the_cell": {"O": 65, "Si": 31, "Sr": 3}, "structure": {"method": "A learned potential's quench, last relaxed in r²SCAN+rVV10 by our DFT code.", "cubic_cell_side_angstrom": 11.376, "positions_angstrom": {"O": [[6.69, 3.16, 10.65], [7.76, 10.47, 0.86], [8.76, 6.49, 5.01], [1.33, 0.46, 4.0], [11.36, 9.13, 8.8], [3.32, 7.41, 1.32], [10.57, 5.59, 1.25], [6.33, 3.51, 1.91], [8.82, 7.05, 10.91], [0.06, 7.22, 5.1], [2.36, 7.74, 3.77], [9.48, 8.93, 5.47], [5.25, 10.12, 9.9], [9.83, 4.55, 6.88], [3.37, 0.52, 5.58], [5.13, 10.44, 1.62], [1.58, 4.68, 0.55], [7.01, 0.41, 3.03], [0.83, 4.5, 3.13], [10.05, 9.26, 1.01], [4.01, 7.76, 9.62], [9.38, 10.44, 10.17], [2.33, 7.27, 6.49], [6.78, 8.14, 9.36], [5.89, 0.18, 5.45], [8.48, 2.39, 1.04], [6.96, 9.49, 4.19], [11.02, 2.97, 1.4], [5.66, 8.13, 0.29], [9.86, 7.73, 3.08], [2.67, 9.85, 2.05], [11.19, 0.35, 8.71], [2.57, 2.74, 4.21], [7.2, 5.08, 6.39], [3.16, 0.61, 0.44], [3.73, 0.73, 2.98], [10.12, 0.44, 0.96], [0.81, 8.03, 1.7], [3.76, 2.81, 10.16], [7.97, 5.62, 1.59], [6.18, 7.3, 5.35], [10.17, 2.16, 10.36], [6.13, 1.17, 0.71], [9.24, 10.38, 7.63], [2.42, 5.07, 5.24], [4.47, 9.4, 5.03], [5.73, 1.03, 8.4], [1.35, 1.77, 10.27], [0.41, 3.44, 5.57], [6.67, 5.27, 3.81], [7.88, 3.83, 8.47], [5.28, 7.94, 2.96], [6.8, 5.63, 10.01], [11.26, 9.85, 3.36], [8.55, 6.41, 8.3], [9.04, 4.52, 10.81], [0.95, 5.23, 7.42], [10.91, 11.13, 5.71], [3.56, 5.12, 7.77], [1.47, 9.49, 5.46], [3.27, 0.31, 9.27], [4.39, 10.33, 7.42], [8.45, 11.36, 5.25], [5.34, 5.81, 1.51], [0.07, 2.89, 8.17]], "Si": [[3.64, 11.12, 1.7], [4.94, 7.38, 1.5], [11.35, 4.0, 7.03], [5.69, 8.52, 4.4], [9.17, 5.76, 0.51], [10.34, 10.33, 8.85], [8.43, 5.02, 7.47], [6.54, 11.24, 1.56], [4.53, 10.81, 5.87], [0.39, 4.44, 1.53], [7.67, 4.24, 10.02], [9.49, 10.44, 6.06], [1.52, 3.95, 4.47], [0.02, 1.79, 9.37], [5.34, 8.51, 10.09], [2.94, 1.46, 10.42], [2.3, 8.28, 2.23], [10.84, 8.72, 2.27], [10.0, 2.03, 0.6], [2.76, 1.15, 4.19], [1.55, 7.88, 5.17], [0.56, 10.58, 4.62], [7.09, 11.08, 4.47], [6.92, 2.54, 0.77], [7.2, 6.07, 5.1], [9.31, 10.53, 0.38], [4.8, 11.22, 8.79], [6.6, 5.06, 2.22], [7.77, 6.93, 9.65], [2.42, 5.61, 6.79], [9.89, 7.59, 4.69]], "Sr": [[5.19, 3.23, 8.2], [2.27, 9.12, 8.41], [3.23, 5.28, 10.47]]}}, "density": {"method": "The volume that VASP's r²SCAN+rVV10 gave after the learned potential's quench.", "known_error": "It was 4% from the measured density (root mean square) in 45 oxide glasses and dense films.", "g_per_cm3": 2.45}, "thermal_conductivity": {"method": "Calculated by the harmonic theory of Allen and Feldman, in r²SCAN+rVV10 without spin, by our plane-wave PAW DFT code. That relaxed the cell's atoms again at its volume, to 0.003 eV/Å, and found its force constants by perturbation theory, at 500 eV and Γ. They were interpolated to 4×4×4 wavevectors, with the long-ranged forces of the Born charges. A mode's diffusivity sums its couplings to the others by the heat flux, and we gave that sum's delta function a Gaussian's standard deviation of 1.5 meV, which is four spacings of the lower half of the modes. The modes have Bose–Einstein statistics, and the structure is frozen at every temperature. Anharmonicity, the long free paths of sound waves, any electrons' heat and a film's interfaces are left out.", "known_error": "It usually reads low, and it failed its check on films. For about 55 bulk oxide glasses at room temperature, it gave a median 0.8 of the measured value, and 0.65 to 1.1 for eight in ten. About a quarter of those were measured as diffusivities, which we multiplied by our own heat capacities. For 19 oxide and nitride films the median was 0.8 too, but that range was 0.5 to 1.6, and it predicted the changes between one laboratory's films no better than assuming none. In–Zn and In–Ga–Zn oxides read 0.45 to 0.75, and no oxide of Hf or Zr could be checked. Other temperatures are nearly unchecked, and the cold values can be much lower still, as Si₃N₄'s was at 100 K.", "at_300_k_w_per_m_k": 0.803, "along_x_y_and_z_at_300_k_w_per_m_k": [0.792, 0.689, 0.927], "by_temperature_w_per_m_k": {"100 K": 0.404, "150 K": 0.558, "200 K": 0.665, "250 K": 0.743, "300 K": 0.803, "400 K": 0.886, "500 K": 0.939, "600 K": 0.974}}, "dielectric_response": {"method": "Perturbation theory in r²SCAN+rVV10 by our DFT code, on a shifted 2×2×2 mesh, with the ions' part from the harmonic modes at Γ. One soft mode can dominate that part in a cell.", "known_error": "These weren't themselves checked against measurements. In 356 oxide cells both constants were a median 2% above those of a method in VASP, whose static constant erred by about 25% against measured oxides. That one was 1.6 to 1.8 times too high for five of nine films with much La or Zr, and only 0.4 to 0.6 of the four highest measured constants, those of Nb₂O₅, SrTa₂O₆, LaLuO₃ and a bismuth borate.", "electronic_dielectric_constant": 2.23, "static_dielectric_constant": 4.65, "mean_born_charges_e": {"O": -1.63, "Si": 3.18, "Sr": 2.4}}, "run_times": ["r²SCAN+rVV10 relaxation, perturbation theory with a field and Allen–Feldman sums in our DFT code (99 atoms): 365 s on 16 vCPUs (AMD EPYC)."]}